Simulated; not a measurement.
{"formula": "CuMg4O5", "space_group": "C2/m", "property": "magnetic ground state among collinear orders", "method": {"name": "r²SCAN", "program": "dft", "known_error": "On insulators without a U in our tests, it told rightly whether a magnet has a net moment or is an antiferromagnet in 124 of 135, missed measured ordered moments by 0.4 μB on average, and gave an order to 9 of 22 that really have none. Its competing phases and elements may have used one too. Put on one zero, their energies agreed within 0.13 meV per atom in nine of ten, but about one magnetic run in fifty ended in another state."}, "notes": ["The moments are spins alone, and a site's is that within a sphere whose radius is about 0.4 of its atom's shortest bond.", "A label such as O2 counts that element's sites, in the structure's order."], "caution": "Some of these results are doubtful; see the notes after them.", "structure": {"cell": {"a": 15.136, "b": 4.151, "c": 3.013, "beta": 97.67}, "sites": [["Cu", "2a", 0, 0, 0], ["Mg", "4i", 0.2007, 0, 0.2177], ["Mg", "4i", 0.3995, 0, 0.3806], ["O", "2b", 0, 0.5, 0], ["O", "4i", 0.1038, 0, 0.6681], ["O", "4i", 0.2999, 0, 0.7848]], "relaxed_in": "r²SCAN", "starting_structure": "a calculated one from the Alexandria database"}, "values": {"magnetic_order": "antiferromagnetic", "kind_of_order_is_decided_in_this_method": true, "net_moment_μB_per_formula_unit": 0.0, "site_moments_μB": {"Cu": [0.59, -0.59], "O2": [0.07, -0.07]}, "list_of_orders_from_another_structure_or_filling": [{"order": "parallel spins", "energy_meV_per_magnetic_atom": 0}, {"order": "spins opposed in none of the Cu–Cu pairs at 2.98 Å, none at 4.21 Å and all at 7.86 Å", "energy_meV_per_magnetic_atom": 0.1}, {"order": "spins opposed in all of the Cu–Cu pairs at 2.98 Å, none at 4.21 Å and half at 7.86 Å", "energy_meV_per_magnetic_atom": 12.6}, {"order": "spins opposed in half of the Cu–Cu pairs at 2.98 Å, none at 4.21 Å and 1/4 at 7.86 Å", "energy_meV_per_magnetic_atom": 26}, {"order": "the ground state's order (spins opposed in half of the Cu–Cu pairs at 2.98 Å, all at 4.21 Å and half at 7.86 Å)", "energy_meV_per_magnetic_atom": 78}]}, "ground_state": {"method": "r²SCAN", "program": "dft", "energy_above_hull_meV_per_atom": 37}, "notes_on_the_results": {"notes": ["By their coarse meshes of k-points, the list's energies can be several meV off.", "The runs in the list of orders had another structure, spin state or filling of the orbitals than the ground state, so their energies don't measure the coupling of its spins.", "The crystal's relaxation began in space group Immm with 10 atoms in the primitive cell, and didn't keep that symmetry.", "Spins are opposed in half of the Cu–Cu pairs at 3.01 Å and in all at 4.15 Å. The pairs that O bridges at over 140° are Cu–O–Cu at 4.15 Å (180°), all opposed.", "This is the lowest state found from nine collinear starts. The list's distances and energies, per Cu, are from rougher runs with fewer k-points, on the structure to which parallel spins first relaxed. With the two compared states relaxed and with the full k-points, this state lies 69 meV per Cu below parallel spins. The list leaves out further states, from +26 up. In the list, the states at 0, +0.1, +12.6 and +26 are metals.", "This order ends lower than in the list, after a relaxation that strains the crystal by up to 4.4% and shifts atoms by up to 0.19 Å.", "Parallel spins gain 99 meV per Cu by a distortion that changes the crystal's symmetry, to which an opposed order led, and the comparison allows for that.", "Without a U, the gap in r²SCAN of a compound with moments on an open d shell can be several times too narrow."]}}